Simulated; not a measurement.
{"formula": "MgSO4", "space_group": "Cmcm", "property": "point defect", "of": {"defect": "C on O's site", "site": ["O", "8f", 0, 0.2493, 0.0621]}, "method": {"name": "HSE06 supercell at one k-point, with the atoms held where r²SCAN left them after a search in PBEsol, and corrected for its size", "program": "VASP 6.6.1, with our DFT code for the band gap and the permittivities, and pydefect 0.10.1 for the correction", "known_error": "Only two deep acceptors' levels were checked, which were 0.06 and 0.13 eV deeper than measured; it binds localised holes less deeply than our study in r²SCAN, by up to 2 eV in the widest gaps."}, "notes": ["Only the nearest neighbours are listed, so longer bonds may be left out.", "The remaining notes are on the crystal's structure and ground state.", "The gap in r²SCAN is typically 20 to 30% too narrow, by our tests."], "caution": "Some of these results are doubtful; see the notes after them.", "values": {"host_band_gap_eV": 7.79, "stable_charges": [2, 1, 0, -1, -2], "transition_levels": [{"charges": "+2/+1", "above_valence_band_eV": 2.47, "below_conduction_band_eV": 5.32}, {"charges": "+1/0", "above_valence_band_eV": 3.15, "below_conduction_band_eV": 4.64}, {"charges": "0/-1", "above_valence_band_eV": 4.8, "below_conduction_band_eV": 2.99}, {"charges": "-1/-2", "above_valence_band_eV": 5.28, "below_conduction_band_eV": 2.5}]}, "structure": {"cell": {"a": 5.184, "b": 7.899, "c": 6.464}, "sites": [["Mg", "4a", 0, 0, 0], ["S", "4c", 0, 0.351, 0.25], ["O", "8f", 0, 0.2493, 0.0621], ["O", "8g", 0.2346, 0.4622, 0.25]], "relaxed_in": "r²SCAN", "starting_structure": "a measured one from the Crystallography Open Database"}, "ground_state": {"method": "r²SCAN", "program": "our DFT code", "energy_above_hull_meV_per_atom": 0, "magnetic_order": "none"}, "notes_on_the_results": {"notes": ["Charges from +2 to −2 were calculated, in a supercell of 96 atoms whose images lie 10.4 Å apart. There, at one mean-value k-point, away from Γ, VASP relaxed 17 defect structures with PBEsol, and then, with r²SCAN, the best at each charge that the defect held. A relaxation stops, often at its first step in the second functional, once it is predicted to gain under 4 meV more in the first or 8 meV in the second, and that gain is counted. One that runs out of steps may have up to 50 meV left. The size correction (after Kumagai and Oba) uses a static permittivity of 5.0 to 8.6 by axis. Of two sites it is on the one that is lowest at a charge of −2, by 0.33 eV in PBEsol. Its other charges were started only there, and on another site its levels may differ.", "VASP then ran HSE06 on five of the defect's structures and on the perfect cell, with the atoms held. Those are the states that were stable in r²SCAN or might become so, and the hybrid hasn't tested any other charge. The valence-band top is the perfect cell's highest level, moved by r²SCAN's step from its k-point to the true top, and the gap of 7.8 eV is HSE06's by our DFT code.", "As the Fermi level rises through the gap, the defect's charge goes from +2 to +1, then 0, then −1, then −2. (+2/+1) lies 2.47 eV above the valence-band top and 5.32 eV below the conduction-band bottom. (+1/0) lies 3.15 eV above the valence-band top and 4.64 eV below the conduction-band bottom. (0/−1) lies 4.80 eV above the valence-band top and 2.99 eV below the conduction-band bottom. (−1/−2) lies 5.28 eV above the valence-band top and 2.50 eV below the conduction-band bottom.", "Counting from the valence-band top, the study from r²SCAN's energies, in the same gap, has (+2/+1) at 2.37 eV; (+1/0) at 3.24 eV; (0/−1) unsettled at 4.23 eV; (−1/−2) at 5.86 eV. That study's energy at a charge of −1 isn't plain r²SCAN's, whose self-interaction tends to spread a carrier. The trapped hole's energy is taken from its orbital, as calculated in the same structure without that carrier.", "At a charge of −2, it has 1 S at 1.54 Å and 1 Mg at 2.10 Å, where O had 1 S at 1.46 Å and 1 Mg at 2.01 Å, and lies 0.4 Å off the site, and 2 Mg atoms have moved 0.8 Å towards the defect's site. At a charge of −1, with one unpaired electron and 67% of the atoms' spin on one C, it has 1 S at 1.57 Å and 1 Mg at 2.08 Å, where O had 1 S at 1.46 Å and 1 Mg at 2.01 Å, and lies 0.3 Å off the site. At a charge of 0, it has 1 O at 1.23 Å, where O had 1 S at 1.46 Å and 1 Mg at 2.01 Å (of which 1 Mg is now 2.24 Å away and 1 S is now 1.87 Å away), and lies 0.5 Å off the site, and one S atom has moved 1.3 Å off its site. At a charge of +1, with one unpaired electron and 82% of the atoms' spin on one S, two O and one C, it has 1 O at 1.17 Å, where O had 1 S at 1.46 Å and 1 Mg at 2.01 Å (of which 1 Mg is now 2.35 Å away and 1 S is now 2.11 Å away), and lies 0.5 Å off the site, and one S atom has moved 1.4 Å off its site. At a charge of +2, it has 1 O at 1.15 Å, where O had 1 S at 1.46 Å and 1 Mg at 2.01 Å (of which 1 Mg is now 2.49 Å away and 1 S is now 2.77 Å away), and lies 0.8 Å off the site, and one S atom has moved 1.8 Å off its site.", "At a charge of −1, HSE06 leaves a force of 1.6 eV/Å, net of any in the perfect cell, on an atom, so that state might gain up to some tenths of an eV by relaxing. With self-interaction taken out, the study in r²SCAN traps a hole 5.86 eV from the valence-band top, at a charge of −1. Methods can differ by half an eV or more on such a carrier, even on one structure.", "HSE06 often makes so wide a gap too narrow, by a few tenths of an eV or, in the widest, by over 2 eV, so levels may lie further from one edge or both than is given, and one just inside the true gap may be missed."]}, "run_times": {"this_property": ["Our DFT code, r²SCAN single point (12 atoms, 72 k-points): 6 s on 4 vCPUs (AMD EPYC).", "Our DFT code, HSE06 single point with band energies (12 atoms, 48 k-points, bands at 1 k-point): 16 s on 16 vCPUs (AMD EPYC).", "Our DFT code, r²SCAN single point with band energies (12 atoms, 180 k-points, bands at 4 k-points): 10 s on 4 vCPUs (AMD EPYC).", "Our DFT code, r²SCAN DFPT Γ-point phonons, permittivity and Born charges with their ground state (12 atoms, 72 k-points, further k-points of its own for the field's response): 17 s on 16 vCPUs (AMD EPYC).", "pydefect, finite-size charge corrections, 28 runs: 2 to 3 s each on 4 vCPUs, summing to 68 s.", "Its runs, timed or not, include those on the perfect crystal, and the semilocal search for the defect's structures."]}}